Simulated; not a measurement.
{"formula": "WMnRhIr", "space_group": "Pmmm", "property": "relaxed structure and formation energy", "method": {"name": "r²SCAN", "program": "dft", "known_error": "On magnetic metals in our tests, it missed measured formation enthalpies by 0.08 eV per atom and volumes by 2% on average. Its competing phases and elements may have used any of our builds. Put on one zero, their energies agreed within 0.13 meV per atom in nine of ten, but about one magnetic run in fifty ended in another state."}, "notes": ["A learned potential took the relaxation's first steps, and DFT finished it. No distortion of lower symmetry was looked for, except any that an order of spins or orbitals brings, so the crystal may be unstable against one.", "The values with spin–orbit coupling rest on a further run, with no atom moved and the spins started along c. All the others leave it out.", "The hull is built from a list of measured and predicted phases of these elements, in the same method. Most of those were relaxed by a learned potential and then loosely by DFT, which in a few left the potential's cell as it was.", "In our tests the cohesive energies of 22 transition metals missed by 0.4 eV per atom on average, and a compound carries its elements' errors in proportion.", "The states at the Fermi level are averaged over about 0.1 eV.", "Our list of phases has no other structure of this formula, so none was compared.", "r²SCAN can give a metal moments that are too large, or that the real one lacks, and can choose the wrong order."], "values": {"formation_energy_eV_per_atom": -0.222, "energy_above_hull_meV_per_atom": 138, "cohesive_energy_eV_per_atom": 6.16, "band_gap_eV": 0.0, "states_at_fermi_level_per_eV_per_atom": 0.85, "unenhanced_sommerfeld_coefficient_mJ_per_K2_per_mol_of_atoms": 1.99, "density_g_per_cm3": 15.8, "volume_Å3_per_atom": 14.03, "magnetic_order": "ferrimagnetic", "kind_of_order_is_decided_in_this_method": true, "net_moment_μB_per_formula_unit": 2.0, "formation_energy_with_spin_orbit_eV_per_atom": -0.22, "band_gap_with_spin_orbit_eV": 0.0, "states_at_fermi_level_with_spin_orbit_per_eV_per_atom": 0.83, "dimensions_of_bonding": 3, "is_polar": false, "nearest_neighbours_Å": {"Mn–Rh": 2.69, "W–Ir": 2.69}, "neighbours": {"W": "4 Ir at 2.69 Å, 4 Rh at 2.70 Å and 4 Mn at 2.73 Å [cuboctahedron]", "Mn": "4 Rh at 2.69 Å, 4 Ir at 2.70 Å and 4 W at 2.73 Å [cuboctahedron]", "Rh": "4 Mn at 2.69 Å, 4 W at 2.70 Å and 4 Ir at 2.73 Å [cuboctahedron]", "Ir": "4 W at 2.69 Å, 4 Mn at 2.70 Å and 4 Rh at 2.73 Å [cuboctahedron]"}, "shortest_distances_of_other_pairs_Å": {"W–W": 3.76, "Mn–Mn": 3.76, "Rh–Rh": 3.76, "Ir–Ir": 3.76}, "lowest_mixture_of_other_formulas": [{"formula": "WIr", "space_group": "Pmma", "share_of_atoms": 0.5, "formation_energy_eV_per_atom": -0.301, "structure_is_from": "the Materials Project"}, {"formula": "MnRh", "space_group": "Pm-3m", "share_of_atoms": 0.5, "formation_energy_eV_per_atom": -0.42, "structure_is_from": "the Materials Project"}], "energy_above_that_mixture_meV_per_atom": 138}, "structure": {"cell": {"a": 3.76, "b": 3.858, "c": 3.868}, "sites": [["W", "1a", 0, 0, 0], ["Mn", "1g", 0, 0.5, 0.5], ["Rh", "1d", 0.5, 0, 0.5], ["Ir", "1f", 0.5, 0.5, 0]], "relaxed_in": "r²SCAN", "before_relaxation": {"source": "a calculated one from the Alexandria database", "space_group": "Pmmm", "cell": {"a": 3.809, "b": 3.833, "c": 3.855}, "sites": [["W", "1a", 0, 0, 0], ["Mn", "1g", 0, 0.5, 0.5], ["Rh", "1d", 0.5, 0, 0.5], ["Ir", "1f", 0.5, 0.5, 0]]}}, "notes_on_the_results": {"notes": ["The formation energy is relative to bcc W, antiferromagnetic δ-Mn (lower in r²SCAN than its usual form), fcc Rh and fcc Ir."]}, "run_times": {"relaxation_and_ground_state": ["The learned potential PET-OMat, first guess at the structure, which DFT may not use (4 atoms): 7 s on 4 vCPUs (Intel Xeon).", "r²SCAN single point, 2 runs (4 atoms, spin-polarised): 9 s (150 k-points) and 32 s (784 k-points, light settings) on 4 vCPUs (AMD EPYC).", "r²SCAN relaxation, 5 runs (spin-polarised): from 9 s (4 atoms, 686 k-points, 6 steps) to 28 s (4 atoms, 3,744 k-points, 6 steps) on 16 vCPUs (AMD EPYC), summing to 83 s.", "r²SCAN single point, 10 runs (light settings): from 9 s (4 atoms, 768 k-points, spin-polarised) to 33 s (8 atoms, 384 k-points, spin-polarised) on 4 vCPUs, summing to 3.0 min.", "r²SCAN single point, 3 runs (spin-polarised): from 14 s (8 atoms, 800 k-points) to 47 s (16 atoms, 936 k-points) on 16 vCPUs (AMD EPYC), summing to 77 s.", "r²SCAN single point with band energies (4 atoms, 3,744 k-points, bands at 559 k-points, spin-polarised): 15 s on 16 vCPUs (AMD EPYC).", "r²SCAN single point with density of states (4 atoms, 2,662 k-points, spin-polarised): 13 s on 16 vCPUs (AMD EPYC).", "r²SCAN+SOC single point with density of states (4 atoms, 2,662 k-points): 31 s on 16 vCPUs (AMD EPYC).", "Together these used 73 vCPU-minutes."]}}